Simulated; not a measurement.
{"formula": "VP", "space_group": "P6_3/mmc", "property": "magnetocrystalline anisotropy and orbital moments", "method": {"name": "r²SCAN with spin–orbit coupling, in the projected form, by second variation, summed by tetrahedra, without the spins' canting", "program": "dft", "known_error": "On 20 ferromagnetic metals in our tests, given their measured structures and orders, it had the measured easy direction for 16 and the anisotropy constant within a factor of two for 10, but another order can reverse its sign. r²SCAN has no unique form for spins that can tilt. On 60 random magnets with small cells, in the DFT code but with smearing, older PAW data and coarser k-meshes, the spin–orbit part in its multicollinear form, which we trust less, differed from the projected form's by a median of 21%, and had the other sign for 6."}, "notes": ["The anisotropy is for 0 K, and includes the dipolar energy. We haven't tested the orbital moments against measurements.", "The remaining notes are on the crystal's structure and ground state.", "A non-collinear magnetic order, of which none was calculated, may be lower.", "r²SCAN can give a metal moments that are too large, or that the real one lacks, and can choose the wrong order."], "caution": "The crystal's structure or ground state is in some doubt; see the notes after the results.", "structure": {"cell": {"a": 3.267, "c": 6.053}, "sites": [["V", "2a", 0, 0, 0], ["P", "2c", "1/3", "2/3", 0.25]], "relaxed_in": "r²SCAN", "starting_structure": "a measured one from the Crystallography Open Database"}, "values": {"anisotropy_constant_MJ_per_m3": 0.022, "anisotropy_energy_meV_per_magnetic_atom": 0.0039, "easy_axis": "c", "hard_axis": "a", "direction_is_clear_of_the_k_point_error": true, "orbital_moments_μB": {"spins along c": {"V": -0.017}, "spins along [120]": {"V": -0.009}}}, "ground_state": {"method": "r²SCAN", "program": "dft", "energy_above_hull_meV_per_atom": 0, "magnetic_order": "antiferromagnetic"}, "notes_on_the_results": {"notes": ["In the calculated order, spins are parallel out to 3.03 Å, and opposed in 2/3 of the V–V pairs at 3.27 Å and in 2/3 at 4.45 Å. The real crystal's pattern can be another.", "Spin–orbit coupling is added to the collinear state by second variation. In r²SCAN the spin moments within atomic spheres are V ±1.15, P ±0.03 μB.", "The easiest direction is c. Spins along [120] cost 0.0039 meV per magnetic atom more, and along a, the hardest, 0.0088. The barrier between the first two is K = 0.0224 MJ/m³, to within about 0.0027 from the k-points and how they are summed. The order has less symmetry than the crystal, and this is for the domain whose spins are reversed by the shortest step along [110] and kept by that along a.", "In meV per magnetic atom, the energy along [120] less that along c is made of −0.0160 from spin–orbit coupling in second variation with smearing, −0.0004 from removing the smearing and +0.0203 from the dipolar fields between the atoms (without a sample's shape). Half the change in each element's spin–orbit energy is V −0.0162, P +0.0005. That splits what two elements cause together equally between them, and would add up to the first part if second order were exact.", "Orbital moments are means over a site's atoms, projected on orthogonalised (Löwdin) atomic orbitals, in second variation, and positive where parallel to the atom's spin.", "The dipolar part is summed over the spin density of the run without spin–orbit coupling. It leaves out each atom's field on itself, taking an atom to be all the points that lie nearest to it. With touching spheres as the atoms, it would be +0.0184 meV per magnetic atom, in place of +0.0203.", "In its projected form, r²SCAN sees the spin density only along the direction that is being tested, so a tilt of the spins away from that direction has no exchange field. Symmetry lets the spins cant when they lie along some of these directions. The projected form leaves out the energy of that canting, which can exceed the whole anisotropy, and reverse its sign.", "The finest k-mesh has 3,456 points. The directions' energies are summed on it by tetrahedra, which have no smearing but converge more slowly with the k-mesh. The density, the spin and orbital moments and the elements' shares have a Gaussian smearing of 0.1 eV. The PAW data and the cutoff, of 429 eV, are the defaults of the DFT code.", "The remaining notes are on the crystal's structure and ground state.", "Only estimates put some other structures of this formula higher, so one may still be lower. They rest partly on a stored DFT result in the DFT code's r²SCAN+rVV10, shifted by a fit to the scale of the DFT code's r²SCAN, and partly on a structure that a learned potential relaxed, and DFT didn't.", "In its magnetic order, a distortion strains the crystal by up to 0.3%, which is averaged out in the structure that is given."]}, "run_times": {"this_property": ["r²SCAN single point (8 atoms, 432 k-points, spin-polarised): 22 s on 4 vCPUs (Intel Xeon).", "NumPy and SciPy, dipolar sum over the spin density: 6 s on 4 vCPUs (Intel Xeon).", "r²SCAN single point with force-theorem magnetic anisotropy, continued from the converged state (8 atoms, 432 k-points, 3,456-point k-mesh for the non-self-consistent bands, spin-polarised): 4.0 min on 4 vCPUs (Intel Xeon).", "Together these used 18 vCPU-minutes."]}}